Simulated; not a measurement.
{"formula": "Tl3Sc2CrS6", "space_group": "C2/m", "property": "magnetic ordering temperature, exchange couplings and magnons", "method": {"name": "r²SCAN fit to collinear orders' energies, with a classical Monte Carlo", "program": "Our DFT code and UppASD 6.0.2", "known_error": "On insulators in our tests, it came within a quarter of the measured ordering temperature for 8 of 17, and was mostly too high."}, "notes": ["The couplings are from the energies of collinear orders, with the relaxed crystal held. 10 runs were made, in cells of up to 24 atoms. The k-meshes have 36 to 45 points.", "They are fitted to E = −Σ J e·e over pairs of unit vectors, so a positive J favours parallel spins. There are 5 couplings, out to 9.4 Å, which take in those of longer bonds. They have as many terms as there are energies, so nothing tests the fit.", "The Curie–Weiss temperature is much rougher than an ordering temperature, and can have the wrong sign where couplings compete.", "A coupling's neighbours are the number of such pairs that an atom of its first site has, on average.", "With the same couplings, quantum spins S would have mean-field and Curie–Weiss temperatures (S + 1)/S times as large as these classical ones.", "For Cr, Mn, Fe and Ni, r²SCAN's couplings are about 1.2 to 2.2 times too strong (judging by Alaei et al., arXiv:2504.15764). Classical spins order too low, which partly hides that in the temperature.", "The values leave out spin–orbit coupling.", "The remaining notes are on the crystal's structure and ground state.", "r²SCAN can choose the wrong magnetic order, or give one to a crystal that really has none."], "caution": "Some of these results are doubtful; see the notes after them.", "structure": {"cell": {"a": 6.457, "b": 11.186, "c": 7.754, "beta": 106.09}, "sites": [["Tl", "2a", 0, 0, 0], ["Tl", "4g", 0, 0.3289, 0], ["Sc", "4h", 0, 0.1667, 0.5], ["Cr", "2d", 0, 0.5, 0.5], ["S", "4i", 0.2438, 0, 0.6876], ["S", "8j", 0.2202, 0.3409, 0.6827]], "relaxed_in": "r²SCAN", "starting_structure": "a calculated one from the Alexandria database"}, "values": {"neel_temperature_K": 11, "mean_field_temperature_K": 15, "curie_weiss_temperature_K": 2.9, "model_keeps_the_order": true, "magnon_bandwidth_meV": 4.1, "mean_spins_with_what_they_induce_μB": {"Cr": 3.0}, "chief_couplings": [{"pair": "Cr–Cr", "distance_Å": 6.46, "neighbours": 4, "spins": "opposed", "J_meV": -0.06}, {"pair": "Cr–Cr", "distance_Å": 6.46, "neighbours": 2, "spins": "parallel", "J_meV": 0.01}, {"pair": "Cr–Cr", "distance_Å": 7.75, "neighbours": 2, "spins": "opposed", "J_meV": -0.09}, {"pair": "Cr–Cr", "distance_Å": 8.61, "neighbours": 2, "spins": "opposed", "J_meV": -0.58}, {"pair": "Cr–Cr", "distance_Å": 9.38, "neighbours": 4, "spins": "parallel", "J_meV": 0.57}]}, "ground_state": {"method": "r²SCAN", "program": "our DFT code", "energy_above_hull_meV_per_atom": 28, "magnetic_order": "antiferromagnetic"}, "repeats": [{"of": "a fit to the energies of spin orders", "report": ["Exchange couplings from the energies of collinear orders, by VASP with r²SCAN, with the relaxed crystal held. 10 runs were made, in cells of up to 24 atoms. The k-meshes have 20 to 24 points.", "They are fitted to E = −Σ J e·e over pairs of unit vectors, so a positive J favours parallel spins. There are 5 couplings, out to 9.4 Å, which take in those of longer bonds. They have as many terms as there are energies, so nothing tests the fit. The spins are Cr 3.0 μB, by the orders' net moments.", "The chief couplings in meV, each with the first atom's number of such neighbours and how their spins lie: Cr–Cr −0.09 (4 at 6.46 Å, opposed), +0.01 (2 at 6.46 Å, parallel), −0.17 (2 at 7.75 Å, opposed), −0.57 (2 at 8.61 Å, opposed), +0.56 (4 at 9.38 Å, parallel).", "All of one atom's couplings add up to: Cr +4.08 meV. In such a sum each counts as positive where it favours this order. In the model, parallel spins lie 1.8 meV per spin above this order, with the structure held. A ground state's lead needn't agree, since there parallel spins relax a structure of their own.", "In the model this order is stable against every small turn, so no spiral, canting or other order lies lower.", "In a classical Monte Carlo (UppASD) it orders at 12 K, against 16 K in mean field. The order's stiffness depends on distant couplings, which stand in for all longer ones, so the Monte Carlo's figure is rough. The Curie–Weiss temperature is +1.6 K for these classical spins, and would be (S + 1)/S times that for quantum spins S with the same magnons.", "Magnons, by UppASD's linear spin-wave theory without anisotropy: their band is 4.2 meV wide, and long waves travel at 2.0 km/s in the fastest direction and 0.57 in the slowest. But the long waves depend too much on distant couplings for that to count as a value."], "run_times": {"this_calculation": ["UppASD, classical Heisenberg Monte Carlo temperature scan with the model's ground state and spin waves (2 spins and 14 couplings per cell, supercells of some thousands of spins): 24 s on 16 vCPUs (AMD EPYC)."]}}], "notes_on_the_results": {"notes": ["All of one atom's couplings add up to: Cr +3.89 meV. In such a sum each counts as positive where it favours this order. In the model, parallel spins lie 1.6 meV per spin above this order, with the structure held.", "In the model this order is stable against every small turn, so no spiral, canting or other order lies lower.", "The order's stiffness depends on distant couplings, which stand in for all longer ones, so the Monte Carlo's figure is rough.", "The magnons are from linear spin-wave theory without anisotropy, and long waves travel at 1.9 km/s in the fastest direction and 0.47 in the slowest. But the long waves depend too much on distant couplings for that to be given as a value.", "The remaining notes are on the crystal's structure and ground state.", "Without a U, the gap in r²SCAN of a compound with moments on an open d shell can be several times too narrow."]}, "run_times": {"this_property": ["Our DFT code, r²SCAN single point, 10 runs (24 atoms, spin-polarised): from 17 s (36 k-points) to 28 s (40 k-points) on 16 vCPUs (Intel Xeon), summing to 3.4 min.", "UppASD, classical Heisenberg Monte Carlo temperature scan with the model's ground state and spin waves (2 spins and 14 couplings per cell, supercells of some thousands of spins): 24 s on 16 vCPUs (AMD EPYC).", "Together these used 61 vCPU-minutes."]}}